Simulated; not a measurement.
{"formula": "HfSi", "space_group": "Pnma", "property": "band gap", "method": {"name": "HSE06, without phonons or spin–orbit coupling, but for the values that name the coupling", "program": "dft", "known_error": "In our tests HSE06 closed several narrow gaps, of up to 0.3 eV, and an optical one of 0.75 eV. A zero can also be false where the real crystal has a lower symmetry."}, "caution": "The crystal's structure or ground state is in some doubt; see the notes after the results.", "structure": {"cell": {"a": 6.872, "b": 3.766, "c": 5.229}, "sites": [["Hf", "4c", 0.1751, 0.25, 0.1256], ["Si", "4c", 0.0433, 0.25, 0.6392]], "relaxed_in": "r²SCAN", "starting_structure": "a measured one from the Crystallography Open Database"}, "values": {"band_gap_eV": 0.0, "band_gap_with_spin_orbit_eV": 0.0}, "ground_state": {"method": "r²SCAN", "program": "dft", "energy_above_hull_meV_per_atom": 0, "band_gap_eV": 0.0, "band_gap_with_spin_orbit_eV": 0.0, "magnetic_order": "none"}, "notes_on_the_results": {"notes": ["The valence and conduction bands overlap, by at least 0.65 eV.", "When HSE06 is made self-consistent with spin–orbit coupling, any gap is still under 0.05 eV.", "The remaining notes are on the crystal's structure and ground state.", "Learned potentials relaxed some other structures of this formula and put them higher, and DFT didn't calculate them, so one may still be lower."]}, "run_times": {"this_property": ["HSE06 single point with band energies (8 atoms, 120 k-points, bands at 8 k-points): 78 s on 16 vCPUs (AMD EPYC).", "HSE06+SOC single point with band energies (8 atoms, 120 k-points, bands at 4 k-points): 6.6 min on 16 vCPUs (AMD EPYC).", "Together these used 2.1 vCPU-hours."]}}